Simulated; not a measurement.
{"material": "amorphous SiO₂/largely crystalline HfO₂ with an oxide layer of 75% Lu and 25% Be", "family": "dipole layers between amorphous silica and largely crystalline hafnia", "design": {"dopant": "Lu", "codopant": "Be", "share": 25}, "added_cations_1e14_per_cm2": {"Be": 1.81, "Lu": 5.44}, "method": "Learned potentials made this structure. NEP89 quenched the two films, and PET-MAD relaxed them, and then, with every mass set to 25 u, melted the middle of the stack at 5000 K, held it at 3200 K for 4.5 ps, cooled it to 1400 K in 9 ps and then to 100 K, and relaxed it. r²SCAN at 500 eV (PAW, Γ point, dipole correction) then relaxed it for up to 12 steps, towards 0.12 eV/Å. Atoms tagged 0 stayed where the potentials put them, and those tagged 2 moved as one body. The undoped stacks' and crystalline oxides' values were calculated beforehand in the DFT code, with the same PAW files. A threshold shift is the vacuum step of a blank, which is the same stack with a layer of HfO₂, less this stack's.", "check_against_measurements": "This method missed its check: for six elements, differences between mean shifts were 0.32 V off, where 0.25 was allowed and predicting no change gives 0.44. That supports a large change's direction, and not its size. The other quantities are unchecked. No measured shift was compared for Be. No measured shift was compared for Lu.", "limits": "There is no silicon channel, gate metal or fixed charge, and the layer was put at the interface by hand. The potentials have no explicit long-range electrostatics. PET-MAD's energies favour large dipoles more than r²SCAN's do, so it probably exaggerates differences between layers. The slab's free faces can set its gap. The melt's height is fixed by an assumed volume for each oxide, which the added thickness mostly repeats.", "note": "This is one small glass. Its step scatters from glass to glass by 0.6 to 1.2 V, depending on the layer, so only the mean of many is a prediction. A state's shares are as the DFT code divides it among the atoms, and another division would give other shares.", "zero_of_the_shifts": "The blank only adds HfO₂ to HfO₂, which should shift nothing, yet its vacuum step lies 0.26 ± 0.05 V from that of the stack with no layer, for an unknown cause. So the zero of these shifts is unsure by about that much, and those from the blank were mostly more negative than the measured ones. This layer's mean shift is negative from the blank and positive from the stack with no layer, so the calculation doesn't show which way it moves a threshold.", "threshold_shift_of_all_cells_V": {"mean": -0.246, "standard_error": 0.077, "cells": 128, "mean_from_the_stack_with_no_layer": 0.019}, "r2SCAN": {"vacuum_step_hafnia_less_silica_eV": -0.704, "slab_gap_eV": 4.34, "highest_filled_state_shares": {"Si": 0.0, "O": 0.96, "Hf": 0.04, "Lu": 0.0, "Be": 0.0}, "lowest_empty_state_shares": {"Si": 0.02, "O": 0.47, "Hf": 0.46, "Lu": 0.05, "Be": 0.0}, "threshold_shift_V": -0.922, "largest_force_left_eV_per_angstrom": 0.119, "dopants": {"Be": {"effective_coordination_number": 3.42, "oxygen_bond_angstrom": 1.591, "share_of_its_oxygens_on_Si": 0.29, "share_of_its_oxygens_on_Hf": 0.57}, "Lu": {"effective_coordination_number": 5.4, "oxygen_bond_angstrom": 2.216, "share_of_its_oxygens_on_Si": 0.6, "share_of_its_oxygens_on_Hf": 0.6}}, "Si_O_Si_bridges": 40, "oxygens_on_one_Si": 16, "O_O_bonds": 0}, "structure_from_the_learned_potentials": {"cell_angstrom": [10.5, 10.5, 29.0], "elements": "Si Si O O Si O O Si O Si Si Si O O O O Si Si O O O O Si O O O O O Si O Si O O O O O Si O Si O Si O O O O O O O O O Si O Si Si Si Si O Si O O O O O Si Si O O O O O O Si O O O O O O Hf O O O O O Hf O O Hf O Hf O O Hf O O O Hf Hf O Hf Hf O O Hf O O O O Hf Hf O Hf Hf Hf O O O O Hf O O O O O O O Hf O Hf Hf O O Hf O O O O Hf Hf Hf O Hf O O O O Lu O O Be O O O O Lu Lu Lu O Be O Lu Lu O", "tags": "1001111011100101110100101010010110101001110001111110100011100001001110101122122121122222211111211212222112122221212111122211111121222121212111221111111111111111111", "positions_angstrom": [[7.509, 7.383, 14.027], [10.06, 7.42, 6.496], [2.42, 7.739, 7.634], [5.592, 9.61, 10.584], [1.187, 10.265, 14.832], [0.656, 3.408, 9.718], [6.302, 4.219, 10.901], [6.4, 3.985, 7.042], [7.455, 0.929, 11.04], [2.763, 1.316, 12.464], [10.005, 3.315, 10.855], [7.18, 6.887, 6.19], [9.618, 8.591, 7.548], [4.398, 1.0, 12.598], [2.889, 2.609, 8.558], [0.867, 9.488, 10.116], [10.091, 3.952, 15.206], [7.556, 4.388, 9.839], [6.654, 5.325, 6.1], [10.243, 5.506, 14.81], [2.307, 5.9, 5.839], [6.117, 7.909, 5.459], [5.065, 5.291, 11.103], [0.992, 3.598, 7.032], [4.002, 4.502, 10.181], [8.722, 7.001, 5.63], [8.495, 6.823, 12.792], [6.251, 1.048, 8.606], [8.091, 9.01, 7.912], [4.552, 5.225, 12.634], [3.432, 8.661, 8.484], [2.289, 1.033, 10.892], [3.525, 8.166, 10.017], [0.709, 1.144, 8.48], [9.964, 1.869, 11.628], [4.889, 4.062, 7.612], [9.162, 6.183, 11.403], [2.571, 5.163, 8.313], [4.986, 8.916, 6.084], [4.396, 8.32, 12.609], [1.681, 0.239, 9.537], [9.993, 7.359, 10.698], [0.806, 8.001, 5.592], [0.138, 6.085, 7.257], [6.625, 2.439, 6.461], [9.421, 9.745, 11.774], [8.568, 3.212, 10.146], [6.302, 6.379, 14.348], [9.965, 4.757, 11.687], [8.089, 5.843, 10.246], [4.79, 8.263, 11.012], [2.778, 10.134, 8.477], [0.121, 8.723, 11.33], [1.266, 2.675, 8.367], [3.678, 4.028, 8.678], [6.469, 0.862, 6.981], [5.514, 6.811, 10.774], [8.816, 0.716, 11.958], [2.77, 6.317, 15.09], [7.447, 4.266, 8.241], [7.717, 10.283, 6.925], [4.834, 8.659, 7.69], [3.55, 8.438, 5.397], [6.727, 0.074, 9.89], [1.484, 5.181, 7.087], [7.299, 7.582, 7.675], [2.819, 2.757, 13.24], [7.848, 9.513, 9.399], [0.94, 8.213, 12.586], [5.354, 0.035, 6.056], [10.148, 9.802, 14.716], [2.321, 7.546, 6.019], [2.428, 5.809, 17.834], [0.313, 2.211, 18.809], [3.709, 4.323, 23.552], [6.154, 7.817, 23.599], [0.127, 9.752, 18.812], [6.474, 6.066, 21.787], [7.591, 0.818, 22.067], [3.99, 0.486, 15.574], [3.753, 6.062, 21.591], [6.802, 1.1, 15.936], [7.114, 5.854, 17.513], [9.008, 9.565, 21.59], [7.591, 4.317, 22.073], [8.962, 7.818, 23.548], [3.708, 0.818, 23.542], [2.342, 7.815, 22.069], [6.149, 0.813, 23.592], [3.478, 6.102, 19.543], [1.884, 8.831, 15.088], [2.768, 2.492, 17.834], [8.808, 9.476, 19.409], [7.637, 4.362, 19.996], [8.956, 0.82, 23.544], [7.935, 0.78, 19.865], [6.724, 3.117, 16.128], [10.256, 6.065, 23.176], [4.98, 4.68, 19.42], [2.342, 4.317, 22.073], [5.007, 9.563, 23.171], [6.473, 2.568, 21.785], [1.228, 9.566, 21.789], [8.96, 2.985, 19.351], [5.147, 0.867, 19.718], [6.153, 4.312, 23.603], [7.93, 2.415, 17.834], [9.001, 2.571, 21.591], [5.005, 6.064, 23.179], [2.339, 0.817, 22.072], [3.752, 2.573, 21.592], [1.297, 4.015, 18.147], [7.594, 7.815, 22.073], [4.186, 2.678, 19.359], [1.223, 6.065, 21.782], [8.02, 9.832, 17.609], [6.939, 8.929, 13.898], [7.782, 7.761, 19.87], [1.399, 0.585, 18.206], [8.96, 4.323, 23.549], [3.755, 9.563, 21.586], [1.222, 2.566, 21.782], [2.619, 0.605, 19.807], [2.611, 7.905, 19.965], [2.458, 4.206, 19.907], [1.318, 0.779, 16.115], [2.282, 7.534, 16.643], [0.378, 7.339, 16.707], [10.255, 9.565, 23.178], [6.621, 6.053, 19.323], [0.904, 7.813, 23.599], [0.898, 0.817, 23.6], [5.004, 2.566, 23.178], [9.952, 4.658, 18.514], [0.903, 4.313, 23.599], [7.061, 3.107, 14.078], [3.712, 7.816, 23.541], [4.03, 9.47, 19.42], [10.253, 2.566, 23.176], [4.366, 6.878, 14.141], [2.826, 9.362, 17.644], [6.549, 0.809, 18.15], [6.478, 9.564, 21.779], [9.002, 6.068, 21.59], [8.538, 7.623, 15.276], [1.847, 0.412, 13.486], [0.158, 7.55, 14.409], [5.451, 2.547, 17.787], [5.016, 7.41, 19.246], [8.404, 2.382, 13.882], [8.66, 4.078, 16.058], [5.223, 9.815, 17.746], [4.79, 3.432, 15.288], [8.259, 0.895, 13.465], [5.087, 3.169, 13.244], [8.194, 10.004, 15.391], [2.914, 2.365, 15.566], [4.455, 8.411, 15.466], [4.152, 9.751, 16.572], [9.836, 2.804, 14.155], [5.035, 10.027, 14.013], [9.081, 6.046, 16.82], [0.942, 3.634, 16.148]]}, "structure_after_r2SCAN": {"cell_angstrom": [10.5, 10.5, 29.0], "elements": "Si Si O O Si O O Si O Si Si Si O O O O Si Si O O O O Si O O O O O Si O Si O O O O O Si O Si O Si O O O O O O O O O Si O Si Si Si Si O Si O O O O O Si Si O O O O O O Si O O O O O O Hf O O O O O Hf O O Hf O Hf O O Hf O O O Hf Hf O Hf Hf O O Hf O O O O Hf Hf O Hf Hf Hf O O O O Hf O O O O O O O Hf O Hf Hf O O Hf O O O O Hf Hf Hf O Hf O O O O Lu O O Be O O O O Lu Lu Lu O Be O Lu Lu O", "tags": "1001111011100101110100101010010110101001110001111110100011100001001110101122122121122222211111211212222112122221212111122211111121222121212111221111111111111111111", "positions_angstrom": [[7.807, 7.28, 13.942], [10.06, 7.42, 6.496], [2.42, 7.739, 7.634], [5.617, 9.577, 10.488], [1.551, 10.188, 14.704], [0.69, 3.424, 9.693], [6.367, 4.188, 10.857], [6.4, 3.985, 7.042], [7.514, 0.846, 11.064], [3.06, 1.296, 12.336], [10.058, 3.213, 10.815], [7.18, 6.887, 6.19], [9.618, 8.591, 7.548], [4.694, 0.969, 12.405], [2.889, 2.609, 8.558], [0.902, 9.491, 10.048], [10.525, 3.835, 14.977], [7.635, 4.347, 9.821], [6.654, 5.325, 6.1], [10.667, 5.402, 14.631], [2.307, 5.9, 5.839], [6.117, 7.909, 5.459], [5.139, 5.284, 11.03], [0.992, 3.598, 7.032], [4.043, 4.484, 10.169], [8.722, 7.001, 5.63], [8.75, 6.744, 12.694], [6.251, 1.048, 8.606], [8.091, 9.01, 7.912], [4.734, 5.228, 12.577], [3.432, 8.661, 8.484], [2.43, 1.028, 10.823], [3.54, 8.142, 10.007], [0.709, 1.144, 8.48], [10.071, 1.702, 11.441], [4.889, 4.062, 7.612], [9.351, 6.086, 11.321], [2.571, 5.163, 8.313], [4.986, 8.916, 6.084], [4.598, 8.263, 12.534], [1.71, 0.258, 9.525], [10.22, 7.216, 10.584], [0.806, 8.001, 5.592], [0.138, 6.085, 7.257], [6.625, 2.439, 6.461], [9.48, 9.563, 11.678], [8.61, 3.138, 10.114], [6.605, 6.271, 14.257], [10.057, 4.633, 11.657], [8.221, 5.781, 10.211], [4.86, 8.215, 10.927], [2.778, 10.134, 8.477], [0.249, 8.619, 11.23], [1.266, 2.675, 8.367], [3.678, 4.028, 8.678], [6.469, 0.862, 6.981], [5.585, 6.777, 10.605], [8.946, 0.559, 11.859], [3.075, 6.284, 15.0], [7.447, 4.266, 8.241], [7.717, 10.283, 6.925], [4.834, 8.659, 7.69], [3.55, 8.438, 5.397], [6.754, 0.067, 9.875], [1.484, 5.181, 7.087], [7.299, 7.582, 7.675], [3.152, 2.734, 13.094], [7.887, 9.521, 9.39], [1.167, 8.18, 12.435], [5.354, 0.035, 6.056], [10.514, 9.731, 14.576], [2.321, 7.546, 6.019], [2.852, 5.712, 17.647], [0.797, 2.122, 18.639], [4.238, 4.2, 23.318], [6.683, 7.694, 23.366], [0.625, 9.641, 18.622], [7.003, 5.942, 21.554], [8.12, 0.694, 21.834], [4.391, 0.416, 15.416], [4.282, 5.939, 21.358], [7.194, 1.013, 15.751], [7.522, 5.625, 17.29], [9.536, 9.442, 21.357], [8.12, 4.193, 21.84], [9.49, 7.694, 23.315], [4.236, 0.695, 23.309], [2.871, 7.691, 21.836], [6.678, 0.69, 23.359], [3.967, 5.976, 19.317], [2.248, 8.753, 14.96], [3.225, 2.392, 17.618], [9.306, 9.357, 19.187], [8.143, 4.247, 19.768], [9.484, 0.696, 23.31], [8.444, 0.668, 19.644], [7.133, 3.026, 15.94], [10.784, 5.942, 22.943], [5.464, 4.563, 19.227], [2.871, 4.193, 21.84], [5.536, 9.44, 22.937], [7.002, 2.444, 21.552], [1.756, 9.443, 21.556], [9.43, 2.842, 19.128], [5.651, 0.754, 19.52], [6.682, 4.189, 23.369], [8.392, 2.298, 17.613], [9.53, 2.447, 21.358], [5.533, 5.941, 22.945], [2.868, 0.694, 21.838], [4.281, 2.45, 21.359], [1.76, 3.907, 17.935], [8.123, 7.692, 21.839], [4.648, 2.553, 19.155], [1.752, 5.942, 21.548], [8.476, 9.731, 17.422], [7.244, 8.815, 13.768], [8.292, 7.623, 19.623], [1.873, 0.5, 18.04], [9.488, 4.2, 23.315], [4.284, 9.44, 21.353], [1.751, 2.443, 21.548], [3.132, 0.534, 19.611], [3.102, 7.785, 19.719], [2.947, 4.085, 19.682], [1.705, 0.701, 15.971], [2.62, 7.485, 16.571], [0.723, 7.272, 16.602], [10.783, 9.442, 22.945], [7.092, 5.921, 19.11], [1.433, 7.69, 23.365], [1.427, 0.694, 23.367], [5.533, 2.443, 22.944], [10.412, 4.534, 18.274], [1.431, 4.19, 23.366], [7.449, 3.035, 13.864], [4.24, 7.693, 23.308], [4.527, 9.349, 19.202], [10.782, 2.443, 22.942], [4.673, 6.836, 14.073], [3.273, 9.317, 17.469], [7.013, 0.709, 17.955], [7.007, 9.441, 21.546], [9.53, 5.944, 21.357], [8.885, 7.51, 15.149], [2.225, 0.352, 13.378], [0.533, 7.461, 14.286], [5.916, 2.463, 17.607], [5.498, 7.294, 19.014], [8.791, 2.298, 13.718], [9.094, 3.928, 15.822], [5.692, 9.707, 17.535], [5.193, 3.348, 15.113], [8.56, 0.791, 13.398], [5.457, 3.15, 13.062], [8.555, 9.887, 15.237], [3.315, 2.276, 15.38], [4.838, 8.37, 15.334], [4.581, 9.658, 16.392], [10.251, 2.713, 13.893], [5.385, 9.993, 13.838], [9.5, 5.881, 16.653], [1.364, 3.511, 15.932]]}, "run_times": ["melt and quench of 2 cells with the learned potential PET-MAD, 64 runs (163 atoms): 2,660 to 5,688 s each on 4 vCPUs (AMD EPYC, Intel Xeon).", "r²SCAN relaxation, 128 runs (163 atoms): 134 to 571 s each on 16 vCPUs (AMD EPYC, Intel Xeon).", "HSE06 single point, 4 runs (163 atoms): 427 to 854 s each on 16 vCPUs (AMD EPYC, Intel Xeon)."]}